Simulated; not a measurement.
{"formula": "RbKAu2Te2", "space_group": "P-3m1", "property": "Bader charges", "method": {"name": "r²SCAN+rVV10, with Bader's analysis of the density", "program": "our DFT code", "known_error": "In our tests on over 100 crystals, our DFT code's and VASP's mean charges of an element differed by 0.01 e in the median, and by about 0.3 e at most, in perchlorates, where our DFT code's match a calculation with all the electrons."}, "notes": ["A Bader charge is not an oxidation state: in a salt it's usually smaller, and in an alloy it also counts how the atoms share the space.", "Our own script averages the atoms' charges, and gives any maximum of the density on a bond between two like atoms of a non-metal or metalloid to those atoms.", "Electrons between the atoms, as in an electride, count as an atom's unless the density has a maximum there.", "The values leave out spin–orbit coupling."], "caution": "The crystal's structure or ground state is in some doubt; see the notes after the results.", "values": {"mean_charges_e": {"Rb": 0.79, "K": 0.8, "Au": -0.43, "Te": -0.36}, "mean_basin_volumes_Å3": {"Rb": 27.7, "K": 20.9, "Au": 31.9, "Te": 38.4}}, "structure": {"cell": {"a": 4.702, "c": 9.881}, "sites": [["Rb", "1a", 0, 0, 0], ["K", "1b", 0, 0, 0.5], ["Au", "2d", "1/3", "2/3", 0.2609], ["Te", "2d", "1/3", "2/3", 0.7411]], "relaxed_in": "r²SCAN+rVV10", "starting_structure": "a calculated one from the Alexandria database"}, "ground_state": {"method": "r²SCAN+rVV10", "program": "our DFT code", "energy_above_hull_meV_per_atom": 2, "magnetic_order": "none"}, "notes_on_the_results": {"notes": ["The remaining notes are on the crystal's structure and ground state.", "The ground state's bands, in r²SCAN+rVV10, touch or overlap only slightly, and that functional can close a real gap."]}, "run_times": {"this_property": ["Our DFT code, r²SCAN+rVV10 single point with Bader charges (6 atoms, 540 k-points): 27 s on 4 vCPUs (Intel Xeon)."]}}